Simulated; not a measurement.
{"formula": "YF3", "space_group": "Pm-3m", "property": "relaxed structure and formation energy", "method": {"name": "r²SCAN", "program": "dft", "known_error": "On oxides and halides in our tests, it missed measured formation enthalpies by 0.07 eV per atom and volumes by 1% on average. Its competing phases and elements may have used any of our builds. Put on one zero, their energies agreed within 0.13 meV per atom in nine of ten, but about one magnetic run in fifty ended in another state."}, "notes": ["A learned potential took the relaxation's first steps, and DFT finished it. No distortion of lower symmetry was looked for, except any that an order of spins or orbitals brings, so the crystal may be unstable against one.", "The hull is built from a list of measured and predicted phases of these elements, in the same method. Most of those were relaxed by a learned potential and then loosely by DFT, which in a few left the potential's cell as it was.", "In our tests the cohesive energies of 22 transition metals missed by 0.4 eV per atom on average, and a compound carries its elements' errors in proportion.", "The formation energy is relative to hcp Y (ferromagnetic in r²SCAN, unlike the real metal; the moments lower that metal by about 40 meV per Y atom) and F₂ molecules.", "A real form can lie above another if it is made at high pressure or temperature. DFT can also misrank two forms, as r²SCAN puts rutile above anatase, and hcp Co above bcc.", "The gap of a halide in r²SCAN is typically 25 to 35% too narrow, by our tests."], "structure": {"cell": {"a": 4.352}, "sites": [["Y", "1a", 0, 0, 0], ["F", "3d", 0.5, 0, 0]], "relaxed_in": "r²SCAN", "before_relaxation": {"source": "a calculated one from the Alexandria database", "space_group": "Pm-3m", "cell": {"a": 4.393}, "sites": [["Y", "1a", 0, 0, 0], ["F", "3d", 0.5, 0, 0]]}}, "values": {"formation_energy_eV_per_atom": -4.376, "energy_above_hull_meV_per_atom": 111, "cohesive_energy_eV_per_atom": 6.06, "band_gap_eV": 7.99, "gap_is_direct": false, "least_direct_gap_eV": 8.42, "density_g_per_cm3": 2.94, "volume_Å3_per_atom": 20.61, "magnetic_order": "none", "dimensions_of_bonding": 3, "is_polar": false, "nearest_neighbours_Å": {"Y–F": 2.18}, "neighbours": {"Y": "6 F at 2.18 Å [YF₆ octahedron]", "F": "2 Y at 2.18 Å (180° apart)"}, "lowest_mixture_of_other_formulas": [{"formula": "Y4F15", "space_group": "R-3c", "share_of_atoms": 0.95, "formation_energy_eV_per_atom": -3.616, "structure_is_by_analogy": true}, {"formula": "Y", "share_of_atoms": 0.05}], "energy_above_that_mixture_meV_per_atom": -940}, "measured": ["Measured on YF3 (Pnma): cohesive energy 6.14 eV per atom (heats of formation).", "Measured on YF3 (Pnma): density 5.07 g/cm³.", "Measured on YF3 (Pnma): density 5.069 g/cm³.", "Measured on YF3 (orthorhombic YF3 type, Pnma): density 5.069 g/cm³ (X-ray density, X-ray diffraction).", "Measured on YF3 (orthorhombic, Pnma): formation enthalpy -410.7 kcal/mol (298 K).", "Measured on YF3 (Pnma): formation enthalpy -1718.8 kJ/mol (298 K).", "Measured on YF3 (Pnma): formation enthalpy -1718.8 kJ/mol, or -4.4535 eV/atom (298 K).", "Measured on YF3 (Pnma): volume 11.96 Å³/atom (diffraction).", "Measured on YF3 (Pnma): volume 11.95 Å³/atom (diffraction)."], "notes_on_the_results": {"notes": ["Through its 6 F, Y shares corners with 6 Y (Y–F–Y 180°).", "The crystal lies 111 meV per atom above another structure of this formula, a measured one (COD 4124705) in space group Pnma. That structure has a formation energy of −4.486 eV per atom and 12.0 Å³ per atom, and is listed with 16 atoms in its primitive cell. On its own mesh of k-points, that structure's gap is 8.7 eV in r²SCAN.", "The relaxed crystal is itself among the listed phases, and the Materials Project or the COD lists a sample in its space group.", "No moments survive from a start with parallel spins.", "The band gap is indirect, from R to Γ. The least direct gap lies at Γ."]}, "run_times": {"relaxation_and_ground_state": ["The learned potential PET-MAD, first guess at the structure, which DFT may not use (4 atoms): 11 s on 4 vCPUs (Intel Xeon).", "r²SCAN single point, 2 runs (4 atoms): 4 s (500 k-points) and 5 s (108 k-points, spin-polarised) on 4 vCPUs (AMD EPYC).", "r²SCAN relaxation (4 atoms, 108 k-points, 4 steps): 5 s on 4 vCPUs (AMD EPYC).", "r²SCAN single point with band energies, 2 runs (4 atoms, 108 k-points): 4 s (bands at 49 k-points) and 4 s (bands at 4 k-points) on 4 vCPUs (AMD EPYC).", "Together these used 2.2 vCPU-minutes."]}}